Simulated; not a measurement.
{"what": "The passage of one Nb atom through monolayer 1T-HfS₂ with two S vacancies, one in each face and as close as they can be.", "series": ["Metals through monolayer 1T-HfS₂ with two S vacancies, one in each face and as close as they can be (the metal changes)", "Nb through openings in monolayer 1T-HfS₂ (the opening changes)", "Nb through sheets with two chalcogen vacancies, one in each face and as close as they can be (the sheet changes)"], "method": "Plane-wave PAW DFT in our DFT code, with a smooth cutoff about 330 eV, Gaussian smearing of 0.01 eV, a dipole correction and a search for lower electronic states at each minimum and top. Structures, and every value that names no other method, are from r²SCAN+rVV10 on Γ alone, at its own lattice constant. The values of HSE06+rVV10, rev-vdW-DF2, RPBE are single points at those structures, and not their own minima or saddles. HSE06's rVV10 has our DFT code's own fitted damping. RPBE has no dispersion. Each value under energies includes the change that r²SCAN+rVV10 gave on a Γ-centred 3×3 k-mesh. The periodic cell is neutral, with one guest, and the sheet free-standing, with no substrate, metal film or field. Energies are static, with no zero-point or thermal terms, and with collinear spin and no spin–orbit coupling.", "search": "The learned potential PET-MAD-S 1.6 proposed the structures: it dropped the atom on up to ten spots of each face (or of one, where they're alike) and put it at 16 random places in the sheet, all within 3.4 Å of the defect's middle, and relaxed 15 ways through, of which 3 had their minima relaxed in DFT. The minima and tops given here were then relaxed in r²SCAN+rVV10, with every atom free and the cell fixed, the tops by a climbing elastic band. The atom was also dropped into the widest channel in r²SCAN+rVV10 itself. The path is the lowest over all those hops, which may be joined through copies by symmetry. Hops that looked far lower than the highest weren't climbed. No path was tried on which the atom stays behind in place of one of the sheet's, so a lower route may exist. The landings and the path were chosen on the coarser k-mesh. In choosing the deepest minimum, two more within 0.15 eV of the lowest were also compared on the finer one.", "lab_check": "The barriers are unchecked, as we found no measured one for a metal's passage through a known opening. Against related measurements, mostly on supported sheets or bulk crystals, r²SCAN+rVV10 missed two of our marks. Taking a top under the free atom's energy plus 0.3 eV as passable, it gave 4 of 5 reported outcomes (3 of them inferred with DFT's help), but not the only one that was blocked, Au at bilayer silica. For K on graphene it gave a binding 46% (0.46 eV) stronger, and a height just over 7% lower, than those on graphite, against marks of 25% and 7%. It met our marks on 6 bond lengths in graphene's holes (1.2% off on average; 4 are EXAFS fits of N-doped carbon powders) and on adatoms' sites and magnetism (5 of 6 right, but not Co's site).", "known_errors": "The search can miss a lower path or minimum. A second one, with other random starts and twice the effort, moved 5 of 58 random cases' barriers by over 0.1 eV: one down by 0.4 eV (53%), and four up by 8 to 14%. Another learned potential led DFT to a barrier over 0.1 eV lower in 2 of 27 (by 4 to 5%), and to such a deeper minimum in 1 of 28 (by 7% of its binding). Cells about twice as large moved 10 barriers by 0.05 eV on average (1.5% of their mean, but 45% of the smallest), and their binding energies by up to 7%, though the cases that depend most on the k-mesh weren't among them. In 4 cases VASP, on the same structures, differed by up to 0.02 eV in the barrier (at most 8%) and up to 0.13 eV in the binding energy (29% of that one).", "definitions": "A minimum counts if the guest has pulled none of the sheet's atoms from its place and lies within 4.2 Å of the defect's axis, or else only where no other was found. A landing is the lowest such one that an atom dropped from that side relaxed into, which can lie within the sheet, or at which the proposed paths stopped at over 1.9 Å from the middle on that side, if the way from there has the same top. A barrier is the path's top over that landing, so it leaves out the energy to get away again afterwards. The binding energy is the free atom's and the empty sheet's, less that of the deepest minimum that counts, which needn't lie on the path. A height is over the sheet's middle plane, as that lies about the atom. The solid metal is bcc Nb.", "empty_sheet": {"cell": "Hf16S30", "unstrained_lattice_constant_A": 3.633, "faces_are_alike": true, "widest_straight_channel_radius_to_the_nuclei_A": 2.2, "cell_moment_muB": {"r²SCAN+rVV10": 2.0, "HSE06+rVV10": 2.0, "rev-vdW-DF2": 2.0, "RPBE": 2.0}, "about_the_moments": "On the finer k-mesh r²SCAN+rVV10 gives the cell 1.78 μB, so these moments, and the splitting of any levels, come partly from the coarser one.", "highest_filled_and_lowest_empty_level_from_the_upper_vacuum_eV": {"r²SCAN+rVV10": [-5.05, -4.95], "HSE06+rVV10": [-5.07, -4.81]}, "about": "This is the lowest form that was found from starts near the plain cut. One whose atoms have hopped to other sites could be lower.", "largest_move_as_the_opening_relaxed_A": 0.38}, "free_atom_moment_muB": {"r²SCAN+rVV10": 5.0, "HSE06+rVV10": 5.0, "rev-vdW-DF2": 5.0, "RPBE": 5.0}, "energies": {"barrier_from_above_eV": {"r²SCAN+rVV10": 2.12, "HSE06+rVV10": 2.33, "rev-vdW-DF2": 1.76, "RPBE": 2.11}, "binding_energy_eV": {"r²SCAN+rVV10": 5.28, "HSE06+rVV10": 5.51, "rev-vdW-DF2": 5.73, "RPBE": 4.88}, "top_over_the_free_atom_eV": {"r²SCAN+rVV10": -3.16, "HSE06+rVV10": -3.18, "rev-vdW-DF2": -3.98, "RPBE": -2.77}, "deepest_minimum_over_the_solid_metal_eV": {"r²SCAN+rVV10": 1.48}, "top_over_the_solid_metal_eV": {"r²SCAN+rVV10": 3.6}, "deepest_minimum_over_an_adatom_on_the_perfect_sheet_eV": {"r²SCAN+rVV10": -0.84, "HSE06+rVV10": -1.01, "rev-vdW-DF2": -0.47, "RPBE": -0.55}, "top_over_an_adatom_on_the_perfect_sheet_eV": {"r²SCAN+rVV10": 1.28, "HSE06+rVV10": 1.32, "rev-vdW-DF2": 1.29, "RPBE": 1.56}}, "agreement": {"barrier_from_above": "The 4 functionals span 0.57 eV (27% of r²SCAN+rVV10's value), and agree on the sign.", "binding_energy": "The 4 functionals span 0.85 eV (16% of r²SCAN+rVV10's value), and agree on the sign.", "top_over_the_free_atom": "The 4 functionals span 1.21 eV (38% of r²SCAN+rVV10's value), and agree on the sign."}, "rates": {"about": "log₁₀ of the passages a second of an atom at the upper landing, by Arrhenius's law with an assumed, and not calculated, attempt frequency of 10¹³ per second. It leaves out getting away on the far side, and the atom's leaving by easier ways.", "at_100_C": {"r²SCAN+rVV10": -15.6, "HSE06+rVV10": -18.5, "rev-vdW-DF2": -10.8, "RPBE": -15.5, "spread_in_decades": 7.7}, "at_400_C": {"r²SCAN+rVV10": -2.9, "HSE06+rVV10": -4.4, "rev-vdW-DF2": -0.2, "RPBE": -2.8, "spread_in_decades": 4.3}}, "landing_from_above": {"height_A": 1.82, "nearest_neighbours_A": {"S": [2.42, 2.42], "Hf": [2.79, 2.79, 3.09]}, "guest_hirshfeld_moment_muB": 0.03, "guest_bader_charge_e": 0.16, "largest_move_of_a_sheet_atom_A": 0.29, "cell_moment_muB": {"r²SCAN+rVV10": 1.0, "HSE06+rVV10": 1.0, "rev-vdW-DF2": 1.0, "RPBE": 1.0}, "about_the_moments": "On the finer k-mesh r²SCAN+rVV10 gives the cell 0.55 μB, so these moments, and the splitting of any levels, come partly from the coarser one.", "highest_filled_and_lowest_empty_level_from_the_upper_vacuum_eV": {"r²SCAN+rVV10": [-4.78, -4.63], "HSE06+rVV10": [-4.81, -4.49]}}, "top_of_the_path": {"height_A": 0.17, "nearest_neighbours_A": {"S": [2.51, 2.58, 2.71], "Hf": [2.66, 2.66, 3.04, 3.54]}, "guest_hirshfeld_moment_muB": 0.1, "guest_bader_charge_e": 0.32, "largest_move_of_a_sheet_atom_A": 1.02, "cell_moment_muB": {"r²SCAN+rVV10": 1.0, "HSE06+rVV10": 1.0, "rev-vdW-DF2": 1.0, "RPBE": 1.0}, "about_the_moments": "On the finer k-mesh r²SCAN+rVV10 gives the cell 0.35 μB, so these moments, and the splitting of any levels, come partly from the coarser one.", "highest_filled_and_lowest_empty_level_from_the_upper_vacuum_eV": {"r²SCAN+rVV10": [-5.09, -4.92], "HSE06+rVV10": [-5.14, -4.77]}, "energy_of_bending_the_sheet_alone_eV": 1.61}, "path": {"about": "From above to below, in r²SCAN+rVV10, without the finer mesh. Energies count from the landing from above, and the images' include the smearing's entropy.", "steps": [{"minimum_eV": 0.0, "height_A": 1.82, "nearest_neighbours_A": {"S": [2.42, 2.42], "Hf": [2.79, 2.79, 3.09]}}, {"hop": "climbed", "top_eV": 1.94, "images_height_A": [1.82, 1.94, 1.92, 1.56, 0.17, 0.16, -0.12, -1.62, -2.13], "images_eV": [0.0, 1.19, 0.41, 1.17, 1.94, 1.85, 1.94, 1.06, 0.06], "images_cell_moment_muB": [1.0, 1.0, 1.0, 1.0, 1.0, 1.0, 1.0, 1.0, 1.0], "its_dips_relaxed": [{"minimum_eV": 0.02, "height_A": 2.21, "nearest_neighbours_A": {"S": [2.36, 2.37, 2.38], "Hf": [2.93, 2.95, 2.96]}}, {"minimum_eV": 1.78, "height_A": 0.28, "nearest_neighbours_A": {"Hf": [2.72, 2.72, 3.09], "S": [2.73, 2.73, 2.76, 2.76]}}]}, {"minimum_eV": 0.06, "height_A": -2.13, "nearest_neighbours_A": {"S": [2.36, 2.37, 2.39], "Hf": [2.92, 2.94, 2.94]}}, {"hop": "climbed", "top_eV": 1.44, "images_height_A": [-2.13, -1.97, -1.51, -1.74, -1.98, -1.82], "images_eV": [0.08, 0.31, 0.79, 1.44, 0.87, 0.0], "images_cell_moment_muB": [1.0, 1.0, 1.0, 1.0, 1.0, 1.0]}, {"minimum_eV": 0.0, "height_A": -1.82, "nearest_neighbours_A": {"S": [2.42, 2.42], "Hf": [2.79, 2.79, 3.09]}}], "crosses_this_far_from_the_axis_A": 0.3}, "structures": {"about": "Cartesian positions in Å, from r²SCAN+rVV10, of the guest and of 24 of the sheet's atoms about its way.", "cell": [[14.533, 0.0, 0.0], [-7.267, 12.586, 0.0], [0.0, 0.0, 17.0]], "empty": ["Hf -1.06 1.83 0.00", "Hf -2.77 4.80 0.00", "S -0.89 3.70 1.48", "S -2.76 2.62 -1.48", "Hf 2.77 -4.80 0.00", "Hf 1.06 -1.83 0.00", "S 2.75 -2.62 1.48", "S 0.89 -3.70 -1.48", "Hf 2.98 1.72 -0.24", "S 4.49 0.56 1.36", "S 2.60 -0.50 -1.38", "Hf 0.92 4.74 -0.04", "S 2.73 3.61 1.36", "S 0.87 2.50 -1.38", "Hf 4.57 -1.57 -0.05", "S 4.68 2.70 -1.57", "S -4.68 -2.70 1.57", "Hf -4.57 1.57 0.05", "S -2.60 0.50 1.38", "S -4.49 -0.56 -1.36", "Hf -0.92 -4.74 0.05", "Hf -2.97 -1.72 0.24", "S -0.87 -2.50 1.38", "S -2.73 -3.61 -1.36"], "landing_from_above": ["Nb -0.45 -0.26 1.80", "Hf -0.92 1.67 -0.16", "Hf -2.77 4.72 -0.04", "S -0.87 3.57 1.39", "S -2.80 2.62 -1.51", "Hf 2.70 -4.76 -0.04", "Hf 0.98 -1.63 -0.16", "S 2.65 -2.54 1.38", "S 0.87 -3.74 -1.52", "Hf 2.75 1.59 -0.11", "S 4.45 0.51 1.40", "S 2.73 -0.51 -1.53", "Hf 0.92 4.74 -0.06", "S 2.67 3.60 1.40", "S 0.92 2.62 -1.53", "Hf 4.56 -1.57 -0.06", "S 4.55 2.63 -1.43", "S -4.58 -2.65 1.63", "Hf -4.50 1.55 0.02", "S -2.68 0.64 1.49", "S -4.45 -0.59 -1.33", "Hf -0.91 -4.67 0.02", "Hf -2.80 -1.62 0.33", "S -0.79 -2.64 1.49", "S -2.73 -3.56 -1.34"], "top_of_the_path": ["Nb -0.31 0.01 0.22", "Hf -1.52 2.30 0.78", "Hf -2.81 4.96 0.08", "S -0.95 4.29 1.97", "S -2.75 2.73 -1.28", "Hf 2.81 -4.84 -0.13", "Hf 1.25 -2.04 -0.45", "S 2.78 -2.65 1.30", "S 0.92 -4.02 -1.76", "Hf 2.87 1.56 0.09", "S 4.54 0.43 1.47", "S 2.71 -0.40 -1.52", "Hf 0.86 4.78 0.27", "S 2.75 3.61 1.57", "S 0.50 2.21 -0.67", "Hf 4.64 -1.62 -0.15", "S 4.49 2.61 -1.37", "S -4.46 -2.61 1.28", "Hf -4.63 1.58 -0.03", "S -2.71 0.30 1.44", "S -4.52 -0.44 -1.59", "Hf -0.86 -4.76 -0.12", "Hf -2.80 -1.66 -0.29", "S -0.73 -2.40 1.05", "S -2.69 -3.76 -1.61"]}, "run_times": ["relaxation with r²SCAN+rVV10 in our DFT code (3 atoms): 8 s on 8 vCPUs (AMD EPYC).", "starting structures, relaxed by the learned potential PET-MAD-S 1.6 (46 atoms): 45 s on 4 vCPUs (AMD EPYC).", "r²SCAN+rVV10 relaxations in our DFT code, with searches for lower electronic states, 27 runs (46 to 47 atoms): 155 to 1,115 s each on 16 vCPUs (AMD EPYC, AMD EPYC 9755, Intel Xeon).", "a search for resting places and paths, by the learned potential PET-MAD-S 1.6 (47 atoms): 906 s on 8 vCPUs (AMD EPYC).", "r²SCAN+rVV10 climbing elastic band in our DFT code, with a search for lower electronic states at its top, 7 runs (47 atoms): 775 to 3,250 s each on 16 vCPUs (AMD EPYC, Intel Xeon).", "single points in our DFT code, with searches for lower electronic states, by r²SCAN+rVV10, rev-vdW-DF2, RPBE, 6 runs (1 to 47 atoms): 87 to 1,927 s each on 16 vCPUs (AMD EPYC, AMD EPYC 9755).", "HSE06+rVV10 single point in our DFT code, started from r²SCAN+rVV10's, with searches for lower electronic states, 2 runs (47 atoms): 35 to 73 s each on one H100.", "single points in our DFT code, with searches for lower electronic states, by r²SCAN+rVV10 (46 atoms): 105 s on 16 vCPUs (AMD EPYC).", "HSE06+rVV10 single point in our DFT code, started from r²SCAN+rVV10's, with searches for lower electronic states, 2 runs (1 to 46 atoms): 16 to 52 s each on one H200.", "r²SCAN+rVV10 relaxation of the solid metal in our DFT code (1 atoms): 13 s on 8 vCPUs (AMD EPYC)."]}